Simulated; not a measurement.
{"formula": "SrZnSnF6", "space_group": "P312", "property": "band gap", "method": {"name": "HSE06, without phonons or spin–orbit coupling, but for the values that name the coupling", "program": "dft"}, "notes": ["HSE06's band edges were sought on its k-mesh, at points where the ground state's bands lie at or near their edges, and where its own levels pointed to a narrower gap. So a place that symmetry doesn't fix is usually taken from those bands, and is only rough.", "The change that spin–orbit coupling makes to the gap is from HSE06 made self-consistent with it.", "Coordinates of k are in the reciprocal axes of the conventional cell."], "structure": {"cell": {"a": 5.808, "c": 4.974}, "sites": [["Sr", "1a", 0, 0, 0], ["Zn", "1c", "1/3", "2/3", 0], ["Sn", "1f", "2/3", "1/3", 0.5], ["F", "6l", 0.0329, 0.3791, 0.2282]], "relaxed_in": "r²SCAN", "starting_structure": "a calculated one from the Alexandria database"}, "values": {"band_gap_eV": 4.75, "gap_type": "indirect", "valence_top_at": "near k = (0.66, −0.32, 0.28)", "conduction_bottom_at": "A", "least_direct_gap_eV": 5.07, "least_direct_gap_at": "A", "band_gap_with_spin_orbit_eV": 4.72, "least_direct_gap_with_spin_orbit_eV": 5.04}, "ground_state": {"method": "r²SCAN", "program": "dft", "energy_above_hull_meV_per_atom": 151, "band_gap_eV": 3.82, "band_gap_with_spin_orbit_eV": 3.79, "magnetic_order": "none"}, "notes_on_the_results": {"on_the_method": {"known_error": "In our tests on ten ionic halides to which it gave 4 to 6 eV, HSE06 was 1.1 to 2.6 eV narrower than the measured band gap."}}, "run_times": {"this_property": ["HSE06 single point with band energies, 2 runs (9 atoms): 9 s (36 k-points, bands at 1 k-point) and 18 s (4×4×4 k-mesh, bands at 2 k-points) on 16 vCPUs (AMD EPYC).", "HSE06+SOC single point with band energies (9 atoms, 36 k-points, bands at 1 k-point): 46 s on 16 vCPUs (AMD EPYC).", "Together these used 19 vCPU-minutes."]}}